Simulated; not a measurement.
{"formula": "CsCu2I3", "space_group": "Cmcm", "property": "the band gap in the modified Becke–Johnson potential, a semilocal stand-in for a hybrid", "method": {"name": "the mBJ potential, starting from the crystal as relaxed in r²SCAN+rVV10", "program": "VASP 6.6.1", "run_in": "mBJ", "in_general": "Tran and Blaha's potential (2009) is made for gaps. It is self-consistent on the ground state's structure and magnetic order, without spin–orbit coupling. In our tests against measured gaps, it erred by 0.2 eV without bias for 29 common s–p semiconductors, where r²SCAN was 0.55 too low. mBJ averaged 0.7 too low for wide-gap insulators, 0.4 for empty d shells and 1.3 for copper(I). Open d shells can be far off. VASP gives the potential and its levels, and our own scripts find the band edges.", "caveats": ["The authors of mBJ fitted its two parameters to the measured band gaps of 23 solids, and this crystal may have been among them."]}, "structure": {"cell": {"a": 10.077, "b": 13.066, "c": 6.178}, "sites": [["Cs", "4c", 0, 0.1625, 0.25], ["Cu", "8e", 0.3709, 0, 0], ["I", "4c", 0, 0.63, 0.25], ["I", "8g", 0.2219, 0.8846, 0.25]], "relaxed_in": "r²SCAN+rVV10", "starting_structure": "a measured one from the Crystallography Open Database"}, "values": {"band_gap_in_mBJ_in_eV": 2.78, "excess_of_the_least_direct_gap_over_the_band_gap_in_mBJ_in_eV": 0}, "notes_on_the_results": {"notes": ["Band gap in mBJ, by VASP, on the structure that r²SCAN+rVV10 gave: 2.78 eV, direct, at Γ.", "The potential's strength c, which follows from the cell's mean of |∇ρ|/ρ, is 1.27. Becke and Johnson's own potential has c = 1.", "Band gap in r²SCAN+rVV10 itself, by our DFT code in the ground state: 2.35 eV, direct, at Γ."]}, "run_times": {"this_calculation": ["VASP, mBJ ground state and band-edge search (12 atoms, 24 k-points): 4.8 min on 16 vCPUs (AMD EPYC)."]}}